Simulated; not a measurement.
{"formula": "Mg2CdO3", "space_group": "Cc", "property": "Bader charges", "method": {"name": "r²SCAN, with Bader's analysis of the density", "program": "our DFT code", "known_error": "In our tests on over 100 crystals, our DFT code's and VASP's mean charges of an element differed by 0.01 e in the median, and by about 0.3 e at most, in perchlorates, where our DFT code's match a calculation with all the electrons."}, "notes": ["Sites are numbered by element in the order of the structure's list, and are given only where an element's atoms differ by 0.05 e or more.", "A Bader charge is not an oxidation state: in a salt it's usually smaller, and in an alloy it also counts how the atoms share the space.", "Our own script averages the atoms' charges, and gives any maximum of the density on a bond between two like atoms of a non-metal or metalloid to those atoms.", "The remaining notes are on the crystal's structure and ground state.", "The gap of an oxide of Zn, Cd, In or tetravalent Sn in r²SCAN is often half the real one."], "caution": "The crystal's structure or ground state is in some doubt; see the notes after the results.", "structure": {"cell": {"a": 5.773, "b": 10.069, "c": 5.73, "beta": 108.78}, "sites": [["Mg", "4a", 0, 0.0827, 0], ["Mg", "4a", 0.0006, 0.2448, 0.4994], ["Cd", "4a", 0.0028, 0.4135, 0.0071], ["O", "4a", 0.3568, 0.0992, 0.1043], ["O", "4a", 0.362, 0.2666, 0.6335], ["O", "4a", 0.4041, 0.4187, 0.1359]], "relaxed_in": "r²SCAN", "starting_structure": "a calculated one from the Alexandria database"}, "values": {"mean_charges_e": {"Mg": 1.73, "Cd": 1.15, "O": -1.54}, "charges_of_unlike_sites_e": {"O1": -1.46, "O2": -1.58, "O3": -1.58}, "mean_basin_volumes_Å3": {"Mg": 5.1, "Cd": 17.2, "O": 17.1}}, "ground_state": {"method": "r²SCAN", "program": "our DFT code", "energy_above_hull_meV_per_atom": 126, "magnetic_order": "none"}, "notes_on_the_results": {"notes": ["The remaining notes are on the crystal's structure and ground state.", "Another structure of this formula, one from OQMD in space group P-3m1, lies 72 meV per atom below the crystal."]}, "run_times": {"this_property": ["Our DFT code, r²SCAN single point with Bader charges (12 atoms, 294 k-points): 29 s on 4 vCPUs (AMD EPYC)."]}}